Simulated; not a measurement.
{"formula": "Tl2MnGaO6", "space_group": "P1", "property": "orbital make-up of the electronic states", "method": {"name": "r²SCAN, with Löwdin's projections of the states", "program": "our DFT code", "known_error": "In our tests on 61 crystals, our DFT code and VASP agreed within 0.05 eV on a centre and 1 point on a share nine times in ten, but another choice of orbitals often changes a share by 10 to 60% of itself, and typically moves a centre by 0.1 eV, or by 0.3 for an early metal's d and 0.7 for a metal's p."}, "notes": ["Our DFT code projects the states on free atoms' orbitals, made orthogonal by Löwdin's method, and our own script averages over energy, so counts and shares are approximate.", "A shell's centre is the mean energy of the middle 80% of its filled states, over all its element's atoms, and its marks are the means around their 10% and 90% points. Its count includes its share of the bonds, so a formally empty shell has one too.", "What a shell has below the lowest energy that is counted, as in the 2s bands of N, O and F, is left out, so its count can be short.", "Energies are from the valence-band top, and states are counted down to −12 eV, or −17 for Tl 6s and Ga 4s. A shell may have gaps between its marks, so its centre is a mean and needn't be a level. Weight in a distant band can pull a mark far out, and the centre too.", "The shares of the highest filled and the lowest empty state are means over any states that are degenerate with them. Those within 0.3 eV can differ, since a flatter band nearby can outweigh that state.", "The rest of the states lies in shells that aren't named, such as most elements' outer s, or in no orbital, as between the atoms. Most metals' empty p shells aren't projected on, so their neighbours' counts and shares take in part of that weight.", "These states are calculated without spin–orbit coupling, which would split Tl 6p.", "The remaining notes are on the crystal's structure and ground state.", "r²SCAN can choose the wrong magnetic order, or give one to a crystal that really has none."], "caution": "The crystal's structure or ground state is in some doubt; see the notes after the results.", "values": {"filled_shells": {"Tl 6s": {"electrons_per_atom": 0.8, "centre_eV": -6.52, "lower_mark_eV": -7.4, "upper_mark_eV": -3.9}, "Tl 6p": {"electrons_per_atom": 0.7, "centre_eV": -4.26, "lower_mark_eV": -6.5, "upper_mark_eV": -2.4}, "Mn 3d": {"electrons_per_atom": 4.9, "centre_eV": -3.22, "lower_mark_eV": -5.9, "upper_mark_eV": -0.8}, "Ga 4s": {"electrons_per_atom": 0.5, "centre_eV": -7.04, "lower_mark_eV": -7.8, "upper_mark_eV": -4.2}, "Ga 4p": {"electrons_per_atom": 0.7, "centre_eV": -5.18, "lower_mark_eV": -7.9, "upper_mark_eV": -2.8}, "O 2p": {"electrons_per_atom": 4.9, "centre_eV": -3.66, "lower_mark_eV": -6.7, "upper_mark_eV": -1.8}}, "shares_within_0.3_eV_of_the_valence_band_top_percent": {"Mn 3d": 48, "O 2p": 41, "Tl 6s": 1, "Ga 4p": 1, "Ga 4s": 1, "Tl 6p": 1, "the rest": 6}, "shares_within_0.3_eV_of_the_conduction_band_bottom_percent": {"O 2p": 41, "Tl 6s": 22, "Mn 3d": 16, "Tl 6p": 2, "Ga 4s": 2, "Ga 4p": 1, "the rest": 16}, "shares_of_the_highest_filled_state_percent": {"Mn 3d": 46, "O 2p": 45, "Tl 6s": 1, "Ga 4p": 1, "the rest": 6}, "shares_of_the_lowest_empty_state_percent": {"O 2p": 41, "Mn 3d": 30, "Tl 6s": 15, "Ga 4s": 2, "Tl 6p": 1, "Ga 4p": 1, "the rest": 12}}, "structure": {"cell": {"a": 5.303, "b": 5.408, "c": 5.429, "alpha": 61.45, "beta": 89.96, "gamma": 61.94}, "sites": [["Tl", "1a", 0, 0, 0], ["Tl", "1a", 0.4863, 0.0083, 0.4965], ["Mn", "1a", 0.2609, 0.4733, 0.8061], ["Ga", "1a", 0.7596, 0.4702, 0.3046], ["O", "1a", 0.039, 0.34, 0.0819], ["O", "1a", 0.1236, 0.3382, 0.5933], ["O", "1a", 0.4094, 0.5588, 0.0663], ["O", "1a", 0.5097, 0.5646, 0.5725], ["O", "1a", 0.6406, 0.9304, 0.1038], ["O", "1a", 0.8892, 0.9979, 0.5725]], "relaxed_in": "r²SCAN", "starting_structure": "a calculated one from the Alexandria database"}, "ground_state": {"method": "r²SCAN", "program": "our DFT code", "energy_above_hull_meV_per_atom": 98, "magnetic_order": "antiferromagnetic", "kind_of_order_is_decided_in_this_method": false}, "notes_on_the_results": {"notes": ["The remaining notes are on the crystal's structure and ground state.", "The magnetic order is undecided, since the lowest states are too close to rank with confidence.", "Without a U, the gap in r²SCAN of a compound with moments on an open d shell can be several times too narrow."]}, "run_times": {"this_property": ["Our DFT code, r²SCAN single point with density of states (20 atoms, 224 k-points, 1,092-point k-mesh for the density of states, spin-polarised): 9.6 min on 16 vCPUs (Intel Xeon)."]}}